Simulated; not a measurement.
{"formula": "NaCeTeS", "space_group": "R3m", "property": "band gap", "method": {"name": "HSE06, without phonons or spin–orbit coupling", "program": "dft", "known_error": "We have no test on such magnets, and in our tests on 44 magnetic insulators of 3d metals HSE06 missed the measured gap by 0.7 eV on average."}, "notes": ["Whether the gap is direct is judged in the zone of the magnetic cell, which is twice as large as the crystal's primitive cell and folds its bands.", "Spin–orbit coupling, which is left out, splits a partly filled f shell, and may change this gap markedly.", "The remaining notes are on the crystal's structure and ground state.", "r²SCAN leaves the 4f electron of trivalent Ce at the Fermi level, which can make an insulator a metal. A partly filled 4f shell has several states in r²SCAN, and a calculation can end in one that is up to 0.1 eV per atom above the lowest.", "r²SCAN+rVV10 can choose the wrong magnetic order, or give one to a crystal that really has none."], "caution": "The crystal's structure or ground state is in some doubt; see the notes after the results.", "values": {"band_gap_eV": 2.25, "gap_type": "indirect", "least_direct_gap_eV": 2.35, "band_gap_with_spin_orbit_eV": null}, "structure": {"cell": {"a": 4.353, "c": 20.991}, "sites": [["Na", "3a", 0, 0, 0], ["Ce", "3a", 0, 0, 0.4835], ["Te", "3a", 0, 0, 0.2427], ["S", "3a", 0, 0, 0.75]], "relaxed_in": "r²SCAN+rVV10", "starting_structure": "a calculated one from the Open Quantum Materials Database"}, "ground_state": {"method": "r²SCAN+rVV10", "program": "dft", "energy_above_hull_meV_per_atom": 29, "band_gap_eV": 0.95, "band_gap_with_spin_orbit_eV": 0.88, "magnetic_order": "antiferromagnetic", "kind_of_order_is_decided_in_this_method": false}, "notes_on_the_results": {"notes": ["HSE06 with spin–orbit coupling isn't set up here for magnets. The change that the coupling makes in r²SCAN+rVV10 would leave a gap of 2.18 eV, but what it does to this partly filled shell there needn't hold in HSE06.", "The remaining notes are on the crystal's structure and ground state.", "The magnetic order is undecided, since the lowest states are too close to rank with confidence.", "The gap depends on the order: in r²SCAN+rVV10 and on the same k-points, another state, with a net moment of 1.0 μB per formula unit, has a gap that is 0.09 eV narrower."]}, "run_times": {"this_property": ["HSE06 single point with band energies (8 atoms, 36 k-points, bands at 5 k-points, spin-polarised): 7.5 min on 16 vCPUs (AMD EPYC)."]}}